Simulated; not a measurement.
{"formula": "Sr4CoTaO8", "space_group": "Cmmm", "property": "band gap", "method": {"name": "HSE06, without phonons or spin–orbit coupling, but for the values that name the coupling", "program": "dft", "known_error": "In our tests on eight compounds of Cr, Fe, Co or Ni without moments, HSE06's gap was always wider than the measured one, by 0.5 to 2.3 eV, about as much as it lay above plain r²SCAN's."}, "notes": ["If this gap lies between the filled and the empty d levels of Co, HSE06 may overstate it, since in pyrite it sets such levels over 1 eV farther apart than GW does (Zhang and Jiang, 2021, Front. Chem. 9, 747972).", "Coordinates of k are in the reciprocal axes of the conventional cell."], "values": {"band_gap_eV": 3.8, "gap_type": "direct", "valence_top_at": "zone-boundary point k = (0, 1, 0)", "conduction_bottom_at": "zone-boundary point k = (0, 1, 0)", "least_direct_gap_eV": 3.8, "band_gap_with_spin_orbit_eV": 3.79}, "structure": {"cell": {"a": 5.462, "b": 12.661, "c": 5.445}, "sites": [["Sr", "4i", 0, 0.3514, 0], ["Sr", "4j", 0, 0.1443, 0.5], ["Co", "2a", 0, 0, 0], ["Ta", "2c", 0.5, 0, 0.5], ["O", "4i", 0, 0.1575, 0], ["O", "4j", 0, 0.3403, 0.5], ["O", "8o", 0.2468, 0, 0.247]], "relaxed_in": "r²SCAN+U (U = 2.3 eV on Co)", "starting_structure": "a calculated one, made by putting other elements into a structure from the Materials Project or the Crystallography Open Database and relaxing it with the learned potential PET-OMat"}, "ground_state": {"method": "r²SCAN+U", "program": "dft", "energy_above_hull_meV_per_atom": 0, "band_gap_eV": 2.44, "band_gap_with_spin_orbit_eV": 2.44, "magnetic_order": "none"}, "notes_on_the_results": {"notes": ["The gap with spin–orbit coupling is HSE06's, less the 0.01 eV that the coupling takes from the gap in r²SCAN on this structure."]}, "run_times": {"this_property": ["HSE06 single point with band energies (14 atoms, 75 k-points, bands at 5 k-points): 21 s on 16 vCPUs (AMD EPYC).", "r²SCAN single point, 2 runs (14 atoms): 9 s (75 k-points) and 14 s (200 k-points) on 4 vCPUs (AMD EPYC).", "r²SCAN single point with band energies, 2 runs (14 atoms, 75 k-points): 8 s (bands at 4 k-points) and 18 s (bands at 62 k-points) on 4 vCPUs (AMD EPYC).", "r²SCAN+SOC single point with band energies (14 atoms, 75 k-points, with a search for the band edges over many further k-points): 12 s on 16 vCPUs (AMD EPYC).", "Together these used 12 vCPU-minutes.", "Of these, the runs added for a hybrid functional (methods run: HSE06) used 5.6 vCPU-minutes.", "Of these, the runs added for a study of the band edges with spin–orbit coupling (methods run: r²SCAN, r²SCAN+SOC) used 6.5 vCPU-minutes.", "A calculation may also rest on runs that weren't added for it."]}}